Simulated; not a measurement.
{"formula": "BaCu2F6", "space_group": "P2_1/m", "property": "dielectric response", "method": {"name": "r²SCAN finite displacements for the vibrations and the Born charges, by forces and Berry phases, and HSE06 perturbation theory for the electronic permittivity, at 0 K, in its magnetic order", "program": "dft", "known_error": "In our tests of this method on magnetic insulators in which HSE06 gave a value, most of them with a U, the electronic permittivity was typically 5% from the measured one (12 crystals, whose mean errors reached 10%), and the static one typically 7% (15, many measured at room temperature, whose mean errors reached 21%)."}, "notes": ["Perturbation theory here doesn't take r²SCAN with spin, so the electronic permittivity is HSE06's, on the same structure.", "The indices and the reflectance, at normal incidence, hold well below the gap and above the vibrations, and the polarisability is by Clausius and Mossotti's relation. A single permittivity is a mean over directions, and the single index and the reflectance follow from the mean electronic permittivity. The principal indices are listed lowest first, and the birefringence is their spread.", "Tensors have x along a and y in the plane of a and b, and a Born tensor is that of the atom at its site's listed position, with a row for each direction of the field. An element's sites are numbered in the structure's order.", "The listed frequencies are harmonic, at Γ and transverse, with each degenerate set given once. Stability away from Γ wasn't calculated.", "The remaining notes are on the crystal's structure and ground state.", "r²SCAN can choose the wrong magnetic order, or give one to a crystal that really has none."], "caution": "Some of these results are doubtful; see the notes after them.", "structure": {"cell": {"a": 5.039, "b": 9.261, "c": 5.668, "beta": 90.7}, "sites": [["Ba", "2e", 0.1422, 0.25, 0.0284], ["Cu", "4f", 0.2625, 0.5796, 0.4347], ["F", "2e", 0.6191, 0.25, 0.8364], ["F", "2e", 0.9154, 0.25, 0.4533], ["F", "4f", 0.0286, 0.0239, 0.7554], ["F", "4f", 0.4443, 0.0955, 0.3481]], "relaxed_in": "r²SCAN", "starting_structure": "a calculated one from the Alexandria database"}, "values": {"static_permittivity": 7.32, "electronic_permittivity": 2.28, "ionic_permittivity": 5.04, "refractive_index": 1.51, "principal_refractive_indices": [1.476, 1.516, 1.535], "birefringence": 0.059, "reflectance_below_the_gap": 0.041, "electronic_polarisability_Å3_per_formula_unit": 9.44, "static_permittivity_tensor": [[6.78, 0, -0.47], [0, 7.75, 0], [-0.47, 0, 7.43]], "electronic_permittivity_tensor": [[2.31, 0, 0.08], [0, 2.3, 0], [0.08, 0, 2.23]], "born_charges_e": [{"site": "Ba", "mean": 2.69, "tensor": [[2.58, 0, 0.15], [0, 2.57, 0], [0.08, 0, 2.91]]}, {"site": "Cu", "mean": 1.99, "tensor": [[2.13, -0.07, 0.18], [-0.22, 2.13, 0], [0.22, -0.02, 1.71]]}, {"site": "F1", "mean": -1.24, "tensor": [[-1.43, 0, 0.2], [0, -1.07, 0], [0.23, 0, -1.22]]}, {"site": "F2", "mean": -1.08, "tensor": [[-0.81, 0, 0.36], [0, -1.45, 0], [0.33, 0, -0.99]]}, {"site": "F3", "mean": -1.15, "tensor": [[-1.13, 0.12, -0.19], [0.12, -1.13, -0.12], [-0.21, -0.15, -1.18]]}, {"site": "F4", "mean": -1.02, "tensor": [[-1.17, -0.12, -0.34], [-0.18, -1.01, 0.17], [-0.33, 0.17, -0.88]]}], "infrared_active_frequencies_cm-1": [60, 85, 92, 100, 119, 130, 135, 147, 165, 175, 190, 194, 207, 220, 245, 278, 330, 343, 436, 442, 453, 456, 473, 491], "permittivity_that_each_adds": [0.13, 0.26, 0.25, 0.05, 0.84, 0.68, 0.76, 0.29, 0.0, 0.05, 0.1, 0.06, 0.16, 0.34, 0.44, 0.06, 0.03, 0.01, 0.17, 0.09, 0.02, 0.21, 0.0, 0.04], "other_optical_frequencies_cm-1": [58, 84, 90, 97, 114, 123, 123, 134, 147, 162, 183, 197, 200, 205, 218, 229, 252, 252, 273, 309, 320, 430, 446, 465, 473, 488, 492], "highest_polar_longitudinal_frequency_cm-1": 548}, "ground_state": {"method": "r²SCAN", "program": "dft", "energy_above_hull_meV_per_atom": 30, "magnetic_order": "antiferromagnetic"}, "notes_on_the_results": {"notes": ["Of the 5.04 that the ions add to the mean permittivity, 0.84 comes from the vibration at 119 cm⁻¹ (kinetic energy 46% Ba, 43% F and 10% Cu), 0.76 from that at 135 cm⁻¹ (76% F and 21% Cu) and 0.68 from that at 130 cm⁻¹ (85% F and 14% Ba). The lowest vibration that adds 0.1 or more is at 60 cm⁻¹ (55% Cu and 45% F), and adds 0.13. The polar vibrations' mean frequency, weighted by what each adds and taken over inverse squares, is 132 cm⁻¹.", "The lowest optical vibration's kinetic energy is 76% Ba, 14% F and 11% Cu, and the highest one's 74% F and 25% Cu.", "Where the gap without exact exchange is narrow or closed, as it is here, HSE06's electronic permittivity can be far off.", "Whether it has a gap depends on its magnetic state, since it is a metal in at least one other that was tried.", "The structure's symmetry forbids piezoelectricity.", "For comparison, the crystal was relaxed again and calculated wholly in PBEsol, with a U of 7 eV on Cu. Its volume there is 0.8% smaller. Its gap on the k-mesh is then 3.12 eV. That gives a mean electronic permittivity of 2.53 and a static one of 8.29, with the lowest vibration at 52 cm⁻¹. That relaxation, and any run in PBEsol with phonons or Berry phases, count in this record's times, but not in its values.", "The remaining notes are on the crystal's structure and ground state.", "The crystal's relaxation began in space group P-31m with 9 atoms in the primitive cell, and didn't keep that symmetry.", "Without a U, the gap in r²SCAN of a compound with moments on an open d shell can be several times too narrow."]}, "run_times": {"this_property": ["r²SCAN finite-difference Γ-point phonons with their ground state (36 atoms, 54 k-points, spin-polarised): 36 min on 16 vCPUs (Intel Xeon).", "r²SCAN single point with Berry-phase polarisation, 31 runs (36 atoms, 112 k-points, spin-polarised): 51 s to 5.3 min each on 16 vCPUs, summing to 78 min.", "HSE06 single point (36 atoms, 16 k-points, spin-polarised): 2.5 min on 16 vCPUs (Intel Xeon).", "HSE06 DFPT permittivity and Born charges with their ground state (36 atoms, 16 k-points, further k-points of its own for the field's response, spin-polarised): 21 min on 32 vCPUs (Intel Xeon).", "PBEsol+U single point, 3 runs (36 atoms, spin-polarised): from 10 s (24 k-points) to 34 s (84 k-points) on 16 vCPUs, summing to 74 s.", "PBEsol+U search for the lowest filling of the orbitals (36 atoms, 6 k-points, spin-polarised, light settings): 2.2 min on 4 vCPUs (Intel Xeon).", "PBEsol+U relaxation (36 atoms, 24 k-points, spin-polarised, 6 steps): 37 s on 16 vCPUs (Intel Xeon).", "PBEsol+U single point with band energies, 2 runs (36 atoms, 84 k-points, spin-polarised): 50 s (bands at 11 k-points) and 79 s (bands at 56 k-points) on 16 vCPUs (Intel Xeon).", "PBEsol+U DFPT Γ-point phonons, permittivity and Born charges with their ground state (36 atoms, 24 k-points, further k-points of its own for the field's response, spin-polarised): 9.7 min on 16 vCPUs (Intel Xeon).", "Together these used 46 vCPU-hours."]}}